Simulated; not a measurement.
{"material": "amorphous Nb₆₉Ta₁₈Ti₁₃ oxide", "family": "optical oxide films and glasses", "design": {"base": "Nb", "second": "Ti", "second_percent": 13, "third": "Ta", "third_percent": 18, "fourth": null, "fourth_percent": 0}, "nominal_atomic_percent": {"Nb": 20.09, "O": 70.89, "Ta": 5.24, "Ti": 3.78}, "method": "One cell of this glass, which learned potentials quenched from the melt and DFT then relaxed. One cell's values scatter about the glass's. Springs kept the hot anions from pairing. So fast a quench leaves more disorder than a real glass has, and the composition may really crystallise or unmix. VASP then calculated the cells in r²SCAN+rVV10 at one k-point, without spin. A cell counts as relaxed if no force is over 0.15 eV/Å. A learned potential proposes how the ions follow a strain or a field, and directions in which it slides are pinned. That can leave one cell's modulus a fifth too high. The moduli are Voigt's averages, an upper bound. Neighbours are counted within 1.32 times the cation's usual distance to its three nearest anions, and their means are over the cations. The mean bond length averages each kind of bond's median. The formation energy is from the elements' crystals and molecules, whose runs had their own cutoff and k-meshes, with no correction. The electrons' responses are plain r²SCAN's. The spectrum is of independent electrons on a finer mesh, with the empty bands raised by HSE06's shift. Tauc's line is fitted where α is 30,000 to 200,000 per cm, and no gap is given where it ends well below the cells' lowest transitions. The index is at 633 nm, from ε∞ in a finite field, with that spectrum's dispersion.", "check_against_measurements": {"summary": "Against measurements on dense films and bulk glasses of oxides and oxynitrides, this method's mean error, and its root-mean-square error in a change, were: density 1% low and 5% (45 cases); Young's modulus 18% low and 21% (29 cases); index 1% high and 3% (34 cases); dielectric constant κ 3% low and 37% (76 cases); Tauc gap 13% low and 23% (31 cases, and 1 with no value). Over amorphous materials of all sorts, they were 1% high and 2% for 50 bond lengths, and 1% high and 13% for 53 coordination numbers. No formation energy or thermal conductivity was compared.", "properties": {"density": {"bar": "met", "least_change_taken_as_resolved": "12%"}, "Young's modulus": {"bar": "missed, with an error in a change of 21% (23% among films), against a bar of 11% and 64% for predicting no change", "least_change_taken_as_resolved": "26%"}, "refractive index": {"bar": "missed, with an error in a change of 4.1% among films, against a bar of 3.5% and 19% for predicting no change", "least_change_taken_as_resolved": "7%"}, "dielectric constant κ": {"bar": "missed, with an error in a change of 37% (45% among films), against a bar of 15% and 90% for predicting no change", "least_change_taken_as_resolved": "57%"}, "Tauc gap": {"bar": "missed, with an error in a change of 23%, against a bar of 9% and 39% for predicting no change", "least_change_taken_as_resolved": "26%"}, "mean bond length": {"bar": "missed, with an error in a change of 2.7% among films, against a bar of 2% and 22% for predicting no change", "least_change_taken_as_resolved": "4%"}, "mean coordination number": {"bar": "missed, with an error in a change of 13% (15% among films), against a bar of 10% and 69% for predicting no change", "least_change_taken_as_resolved": "17%"}}}, "atoms_in_the_cell": {"Nb": 20, "O": 71, "Ta": 6, "Ti": 3}, "density_g_per_cm3": 4.709, "youngs_modulus_gpa": 75.828, "mean_coordination": 5.552, "mean_bond_length_angstrom": 1.951, "formation_energy_ev_per_atom": -2.901, "bulk_modulus_gpa": 57.049, "shear_modulus_gpa": 29.656, "failures": [], "structure_from_the_learned_potential": {"cubic_cell_side_angstrom": 11.443, "positions_angstrom": {"Nb": [[0.191, 6.756, 2.574], [3.208, 5.882, 0.732], [6.378, 11.368, 2.862], [4.109, 0.439, 10.006], [2.287, 9.35, 1.783], [9.126, 5.079, 0.403], [11.099, 5.32, 6.022], [4.231, 2.671, 1.788], [1.198, 0.955, 0.467], [2.971, 0.567, 4.34], [4.088, 5.555, 4.571], [0.066, 8.595, 10.18], [7.399, 5.408, 5.824], [8.614, 0.379, 5.738], [10.574, 0.449, 8.664], [9.913, 2.19, 11.218], [6.2, 5.158, 2.369], [0.092, 3.714, 8.979], [5.603, 7.509, 7.407], [4.98, 10.968, 6.485]], "O": [[7.945, 9.75, 9.934], [1.023, 10.756, 1.32], [11.38, 10.382, 9.636], [3.659, 2.206, 3.537], [4.92, 1.911, 6.853], [10.389, 6.183, 1.163], [7.696, 0.599, 4.024], [5.323, 6.254, 0.862], [0.288, 0.829, 7.318], [0.46, 1.748, 10.295], [4.089, 9.512, 1.064], [1.501, 5.745, 1.532], [6.0, 3.443, 1.639], [6.918, 8.237, 0.581], [1.082, 7.728, 8.926], [8.116, 5.962, 10.592], [8.567, 3.172, 0.613], [3.826, 7.261, 7.968], [0.033, 5.722, 4.039], [8.322, 2.042, 6.72], [2.775, 6.637, 4.573], [4.045, 4.674, 2.711], [5.447, 6.921, 3.248], [6.99, 1.135, 9.291], [1.045, 8.435, 0.284], [7.973, 5.457, 1.915], [2.512, 11.384, 10.722], [3.517, 4.586, 8.57], [2.406, 1.853, 5.953], [9.175, 4.942, 5.612], [5.587, 9.154, 6.535], [3.056, 6.575, 10.516], [5.087, 0.944, 1.992], [3.378, 7.485, 1.85], [6.386, 4.72, 4.202], [8.827, 9.878, 5.324], [7.4, 0.015, 1.143], [2.393, 2.045, 1.252], [3.739, 4.103, 0.189], [6.266, 7.746, 9.263], [10.467, 7.252, 5.985], [1.255, 8.282, 2.953], [0.121, 3.539, 5.483], [9.282, 0.495, 10.622], [10.962, 1.65, 1.212], [10.233, 0.993, 5.203], [1.132, 5.083, 9.707], [6.737, 0.239, 6.739], [9.747, 7.962, 10.288], [1.318, 5.851, 6.983], [3.586, 4.222, 5.817], [2.867, 10.517, 3.152], [6.742, 3.979, 6.812], [10.539, 4.747, 7.817], [9.955, 2.311, 9.053], [1.406, 3.129, 7.876], [5.508, 10.794, 10.683], [5.977, 3.406, 9.144], [1.129, 0.921, 4.102], [4.651, 1.91, 11.146], [3.541, 2.06, 8.953], [5.116, 0.071, 4.508], [5.345, 6.334, 5.924], [7.371, 6.657, 7.277], [4.38, 11.055, 8.28], [6.15, 9.51, 2.839], [10.116, 7.994, 3.137], [7.835, 7.112, 4.682], [9.304, 11.171, 7.629], [10.501, 4.071, 10.825], [3.158, 10.911, 5.893]], "Ta": [[7.715, 7.896, 10.403], [6.657, 2.218, 7.639], [5.286, 8.125, 1.75], [2.323, 6.172, 8.572], [7.337, 11.334, 10.676], [9.319, 8.142, 4.803]], "Ti": [[0.479, 1.765, 5.62], [3.255, 2.961, 7.102], [4.383, 3.437, 9.886]]}}, "structure_relaxed_by_dft": {"cubic_cell_side_angstrom": 11.42, "positions_angstrom": {"Nb": [[0.194, 6.781, 2.554], [3.194, 5.871, 0.763], [6.358, 11.366, 2.885], [4.107, 0.413, 10.018], [2.285, 9.338, 1.748], [9.119, 5.092, 0.381], [11.069, 5.332, 6.006], [4.23, 2.682, 1.77], [1.16, 0.953, 0.51], [2.972, 0.604, 4.3], [4.081, 5.492, 4.568], [0.068, 8.568, 10.175], [7.362, 5.387, 5.798], [8.599, 0.361, 5.743], [10.561, 0.435, 8.666], [9.865, 2.183, 11.209], [6.203, 5.164, 2.334], [0.06, 3.699, 8.959], [5.586, 7.514, 7.38], [4.937, 10.999, 6.494]], "O": [[7.938, 9.726, 9.891], [0.954, 10.724, 1.335], [11.373, 10.353, 9.65], [3.67, 2.259, 3.539], [4.893, 1.836, 6.852], [10.384, 6.219, 1.106], [7.699, 0.611, 4.018], [5.339, 6.244, 0.842], [0.279, 0.861, 7.322], [0.438, 1.697, 10.293], [4.097, 9.504, 1.06], [1.493, 5.709, 1.534], [6.009, 3.44, 1.617], [6.938, 8.226, 0.589], [1.093, 7.71, 8.928], [8.09, 5.935, 10.534], [8.522, 3.189, 0.594], [3.818, 7.229, 7.937], [11.418, 5.732, 4.002], [8.348, 2.036, 6.751], [2.747, 6.555, 4.567], [4.027, 4.683, 2.66], [5.443, 6.905, 3.237], [6.946, 1.114, 9.279], [1.047, 8.4, 0.314], [7.982, 5.472, 1.906], [2.526, 11.346, 10.776], [3.5, 4.553, 8.554], [2.403, 1.819, 5.95], [9.148, 4.921, 5.612], [5.576, 9.176, 6.538], [3.037, 6.551, 10.503], [5.067, 0.956, 1.985], [3.392, 7.477, 1.848], [6.363, 4.702, 4.171], [8.798, 9.844, 5.31], [7.382, 0.029, 1.155], [2.398, 2.054, 1.243], [3.754, 4.102, 0.176], [6.221, 7.729, 9.246], [10.436, 7.245, 5.964], [1.311, 8.259, 2.962], [0.149, 3.557, 5.453], [9.267, 0.477, 10.603], [10.912, 1.666, 1.247], [10.231, 0.977, 5.211], [1.105, 5.064, 9.694], [6.749, 0.244, 6.699], [9.734, 7.931, 10.263], [1.292, 5.829, 6.984], [3.583, 4.183, 5.832], [2.858, 10.545, 3.107], [6.694, 3.93, 6.747], [10.49, 4.735, 7.802], [9.911, 2.304, 9.062], [1.406, 3.113, 7.876], [5.495, 10.733, 10.68], [5.99, 3.416, 9.109], [1.139, 1.001, 4.029], [4.68, 1.91, 11.123], [3.541, 2.051, 8.965], [5.114, 0.13, 4.493], [5.329, 6.333, 5.89], [7.346, 6.638, 7.26], [4.331, 11.014, 8.285], [6.157, 9.503, 2.853], [10.111, 8.019, 3.094], [7.822, 7.071, 4.639], [9.309, 11.112, 7.609], [10.493, 4.049, 10.818], [3.154, 10.874, 5.838]], "Ta": [[7.696, 7.876, 10.363], [6.654, 2.19, 7.616], [5.308, 8.121, 1.754], [2.322, 6.151, 8.583], [7.325, 11.297, 10.674], [9.294, 8.124, 4.762]], "Ti": [[0.478, 1.783, 5.583], [3.219, 2.935, 7.135], [4.412, 3.43, 9.88]]}}, "run_times": ["melt and quench on the learned potential PET-MAD-S 1.6 (with VASP's single points, to correct its pressure), 6 runs (96 to 103 atoms): 8,356 to 9,609 s each on 4 vCPUs (AMD EPYC).", "r²SCAN+rVV10 relaxation in VASP, 6 runs (96 to 103 atoms): 626 to 1,619 s each on 16 vCPUs (AMD EPYC, Intel Xeon).", "r²SCAN response to a field in VASP, 4 runs (103 atoms): 1,712 to 4,495 s each on 16 vCPUs (AMD EPYC, Intel Xeon).", "r²SCAN response to a field in VASP (again, by damped steps, as the Born charges had missed their sum rule), 2 runs (103 atoms): 2,911 to 6,015 s each on 16 vCPUs (AMD EPYC, Intel Xeon).", "r²SCAN+rVV10 force constants in VASP, 4 runs (103 atoms): 638 to 1,384 s each on 16 vCPUs (AMD EPYC, Intel Xeon).", "r²SCAN+rVV10 elastic constants in VASP, 6 runs (96 to 103 atoms): 1,057 to 2,577 s each on 16 vCPUs (AMD EPYC, Intel Xeon).", "HSE06 levels in VASP, 4 runs (103 atoms): 324 to 402 s each on 16 vCPUs (AMD EPYC, Intel Xeon).", "r²SCAN optical spectrum in VASP, 4 runs (103 atoms): 794 to 1,436 s each on 16 vCPUs (AMD EPYC, Intel Xeon)."]}